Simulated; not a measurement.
{"material": "VP₄ on InAlAs₂(001)", "family": "metallic compounds on III–V and II–VI semiconductors", "design": {"semiconductor": "InAlAs2", "face": "(001)", "contact": "VP4"}, "name": "VP₄ on InAlAs₂(001)", "semiconductor": "InAlAs2", "semiconductor_face": "(001)", "contact": "VP4", "contact_structure": "relaxed from COD 1536132", "contact_space_group": "C2/c", "spin": "none, so any magnetic order is left out", "terminating_element": null, "segregated_element": null, "method": "Periodic cells of alternating semiconductor and contact, each with two interfaces and its own orientation of the contact, which takes the strain. The learned potential PET-MAD chose each cell's endings and arrangement. Our DFT code then relaxed all but the semiconductor's middle in r²SCAN (PAW, 480 eV). A barrier joins r²SCAN's Fermi level to the bulk's HSE06 band edges through the electrostatic potential in that middle, with spin–orbit coupling in the valence edge. It and the interface energy are means of the cell's two interfaces. The interface energy is against the bulk semiconductor and the strained contact, whose strain energy is the learned potential's, at the chemical potentials given, which are in the middle of any range that is left free, and against the pure element for any added atoms. That with no reservoir has each cell at the potentials that favour it least, of those that the two crystals allow with the difference between the two mixed elements held as given. A relaxation has settled once its forces are under 0.12 eV/Å and the next step promises under 0.03 eV, or once they are under 0.35 eV/Å and two steps have gained under 0.03 eV.", "check_against_measurements": {"summary": "This method failed its comparison with measurements on such contacts. Against 47 published barriers of cleanly laid contacts on III–V crystals, nearly all pure metals and two on an antimony-covered face, it was 0.30 eV off (root mean square), and 0.19 eV too low on average. The difference between two contacts on one crystal was 0.22 eV off, which is worse than the 0.17 eV of predicting none, though the difference between two semiconductors under one metal did beat that. These compounds, the ordered alloys and interface energies are unchecked. So these values are this method's, and aren't known to be a real contact's.", "properties": {}}, "notes": ["arsenic's chemical potential is against its layers as r²SCAN relaxed them, which lie much further apart than in grey arsenic", "every interface is clean and at 0 K; the search lets the outer 3 to 4 Å of each crystal mix, which for a reactive metal can take up most or all of the contact, as that may be only 11 Å thick", "the search is short and can miss the lowest arrangement, and the barriers have no image lowering or band bending", "the k-mesh is shifted to leave out the zone's centre, so states at a band's very edge aren't sampled; a negative barrier means that the Fermi level lies in the band, and its size is rough", "VASP supplied the band edges' small steps from the k-mesh to the true extrema, and the spin–orbit shift", "the two mixed elements' chemical potentials differ as the energies of formation of InAs and AlAs do, or as nearly as the contact allows", "InAlAs₂ is an ordered crystal, which stands for the alloy with equal parts"], "caution": "Some of these results are doubtful; see the notes after them.", "electron_barrier_eV": 0.62, "hole_barrier_eV": 0.74, "hse06_band_gap_eV": 1.36, "interface_energy_J_per_m2": 1.01, "interface_energy_with_no_reservoir_J_per_m2": 1.26, "values_are": "means over the cells", "cells_without_a_result": 0, "barrier_standard_error_eV": 0.14, "barrier_standard_error_is": "from the difference between a cell's two interfaces", "chemical_potentials_against_the_elements_eV": {"In": -0.37, "Al": -0.85, "As": -0.37, "V": -1.02, "P": -0.25}, "cells": [{"contact_face": "(111)", "contact_strains_percent": [3.0, -3.4], "area_angstrom2": 51.8, "formula": "Al12As24In15P35V8", "electron_barrier_eV": 0.51, "hole_barrier_eV": 0.85, "interface_energy_J_per_m2": 0.93, "rough_electron_barriers_at_the_semiconductors_upper_and_lower_faces_from_the_field_in_its_middle_eV": [0.85, 0.16], "k_mesh": [6, 4, 1], "largest_force_eV_per_angstrom": 0.075, "relaxation_settled": true, "thickest_mixed_layer_angstrom": 0.0, "contact_atoms": 43, "contact_atoms_over_3.6_angstrom_from_the_semiconductors": 30, "structure_from_the_learned_potential": {"lattice_angstrom": [[4.156, 4.156, 0.0], [-8.311, 4.156, 0.0], [2.595, -1.915, 38.77]], "species": ["P", "P", "P", "P", "V", "P", "P", "V", "P", "P", "P", "P", "P", "In", "In", "In", "As", "As", "As", "Al", "Al", "Al", "As", "As", "As", "In", "In", "In", "As", "As", "As", "Al", "Al", "Al", "As", "As", "As", "In", "In", "In", "As", "As", "As", "Al", "Al", "Al", "As", "As", "As", "In", "In", "In", "As", "As", "As", "Al", "Al", "Al", "As", "As", "As", "In", "In", "In", "P", "P", "P", "P", "P", "V", "P", "P", "V", "P", "P", "P", "P", "V", "P", "P", "P", "P", "V", "P", "P", "P", "P", "V", "P", "P", "P", "P", "V", "P"], "cartesian_positions_angstrom": [[-1.813, 3.262, -15.003], [2.312, 3.238, -14.877], [-0.549, 6.134, -13.943], [0.997, 1.775, -13.878], [-3.738, 4.11, -13.894], [-2.767, 6.184, -13.866], [2.043, 4.685, -13.318], [-1.046, 2.495, -12.886], [-5.73, 4.961, -12.61], [0.032, 4.521, -12.454], [-2.922, 7.491, -12.101], [-2.636, 3.926, -11.806], [3.363, 4.476, -11.607], [2.173, 2.292, -10.368], [-2.107, 5.888, -10.218], [-2.152, 2.077, -10.111], [0.072, 2.16, -8.666], [-0.079, 6.208, -8.578], [-4.17, 6.222, -8.609], [-4.199, 4.174, -7.24], [0.037, 0.033, -7.31], [0.024, 4.148, -7.206], [-6.253, 4.153, -5.905], [2.125, 4.171, -5.926], [-2.091, 4.144, -5.924], [-2.078, 6.233, -4.298], [-6.233, 6.233, -4.298], [-2.078, 2.078, -4.298], [-4.156, 2.078, -2.695], [-4.156, 6.233, -2.695], [0.0, 2.078, -2.695], [-4.156, 4.156, -1.348], [0.0, 0.0, -1.348], [0.0, 4.156, -1.348], [-6.233, 4.156, 0.0], [2.078, 4.156, 0.0], [-2.078, 4.156, 0.0], [-2.078, 6.233, 1.603], [-6.233, 6.233, 1.603], [-2.078, 2.078, 1.603], [-4.156, 2.078, 3.206], [-4.156, 6.233, 3.206], [0.0, 2.078, 3.206], [-4.156, 4.156, 4.554], [0.0, 0.0, 4.554], [0.0, 4.156, 4.554], [-6.235, 4.148, 5.899], [2.082, 4.15, 5.905], [-2.081, 4.147, 5.903], [2.077, 2.067, 7.505], [-2.083, 6.229, 7.505], [-2.082, 2.071, 7.515], [-4.157, 6.2, 9.118], [0.004, 2.11, 9.118], [-0.011, 6.198, 9.119], [-0.014, 0.004, 10.4], [-4.078, 4.105, 10.471], [-0.04, 4.16, 10.536], [-6.239, 4.188, 11.692], [2.11, 4.238, 11.832], [-2.082, 4.027, 11.936], [1.919, 2.081, 13.325], [-2.276, 6.334, 13.321], [-2.029, 1.91, 13.823], [-4.173, 5.431, 14.828], [-0.316, 5.64, 14.921], [-7.185, 4.203, 15.523], [-1.414, 3.856, 15.669], [3.111, 4.24, 15.853], [-5.963, 6.159, 15.982], [-4.439, 2.609, 16.798], [0.193, 2.857, 16.832], [-3.42, 4.682, 16.924], [-2.498, 6.815, 17.045], [-1.148, 1.288, 17.714], [-5.323, 5.465, 18.08], [0.072, 4.2, 18.605], [-3.11, 2.124, 18.765], [-6.706, 3.92, 18.848], [-2.144, 4.184, 18.934], [-5.449, 6.779, 19.824], [-5.081, 2.842, 19.934], [-0.35, 0.536, 19.947], [0.64, 2.615, 20.076], [-2.237, 5.418, 20.758], [-2.308, 1.4, 20.97], [-5.196, 4.218, 21.677], [-4.205, 6.3, 21.792], [0.55, 3.977, 21.827], [-7.426, 4.224, 21.972], [-2.392, 2.625, 22.812], [2.154, 2.914, 22.98], [-1.427, 4.689, 22.943], [-4.61, 2.62, 23.134]]}, "structure_relaxed_in_r2scan": {"lattice_angstrom": [[4.156, 4.156, 0.0], [-8.311, 4.156, 0.0], [2.67, -1.844, 38.706]], "species": ["P", "P", "P", "P", "V", "P", "P", "V", "P", "P", "P", "P", "P", "In", "In", "In", "As", "As", "As", "Al", "Al", "Al", "As", "As", "As", "In", "In", "In", "As", "As", "As", "Al", "Al", "Al", "As", "As", "As", "In", "In", "In", "As", "As", "As", "Al", "Al", "Al", "As", "As", "As", "In", "In", "In", "As", "As", "As", "Al", "Al", "Al", "As", "As", "As", "In", "In", "In", "P", "P", "P", "P", "P", "V", "P", "P", "V", "P", "P", "P", "P", "V", "P", "P", "P", "P", "V", "P", "P", "P", "P", "V", "P", "P", "P", "P", "V", "P"], "cartesian_positions_angstrom": [[-1.852, 3.224, -14.952], [2.257, 3.267, -14.861], [-0.578, 6.102, -13.951], [0.963, 1.79, -13.873], [-3.784, 4.124, -13.886], [-2.782, 6.189, -13.819], [2.005, 4.708, -13.296], [-1.055, 2.474, -12.798], [-5.734, 4.973, -12.624], [-0.011, 4.558, -12.405], [-2.866, 7.506, -12.043], [-2.599, 4.005, -11.806], [3.341, 4.475, -11.624], [2.153, 2.3, -10.423], [-2.072, 5.918, -10.173], [-2.134, 2.13, -10.114], [0.087, 2.135, -8.664], [-0.042, 6.198, -8.555], [-4.192, 6.21, -8.622], [-4.19, 4.169, -7.24], [0.032, 0.012, -7.306], [0.031, 4.125, -7.208], [-6.248, 4.15, -5.902], [2.123, 4.167, -5.913], [-2.085, 4.148, -5.918], [-2.078, 6.233, -4.298], [-6.233, 6.233, -4.298], [-2.078, 2.078, -4.298], [-4.156, 2.078, -2.695], [-4.156, 6.233, -2.695], [0.0, 2.078, -2.695], [-4.156, 4.156, -1.348], [0.0, 0.0, -1.348], [0.0, 4.156, -1.348], [-6.233, 4.156, 0.0], [2.078, 4.156, 0.0], [-2.078, 4.156, 0.0], [-2.078, 6.233, 1.603], [-6.233, 6.233, 1.603], [-2.078, 2.078, 1.603], [-4.156, 2.078, 3.206], [-4.156, 6.233, 3.206], [0.0, 2.078, 3.206], [-4.156, 4.156, 4.554], [0.0, 0.0, 4.554], [0.0, 4.156, 4.554], [-6.234, 4.146, 5.891], [2.082, 4.152, 5.898], [-2.081, 4.149, 5.898], [2.084, 2.065, 7.5], [-2.078, 6.229, 7.508], [-2.079, 2.072, 7.517], [-4.155, 6.197, 9.104], [0.013, 2.097, 9.098], [-0.008, 6.194, 9.111], [-0.014, -0.004, 10.4], [-4.083, 4.105, 10.466], [-0.021, 4.145, 10.52], [-6.24, 4.194, 11.687], [2.116, 4.238, 11.827], [-2.07, 4.028, 11.91], [1.913, 2.094, 13.34], [-2.284, 6.324, 13.3], [-2.0, 1.932, 13.825], [-4.162, 5.377, 14.788], [-0.32, 5.619, 14.888], [-7.215, 4.204, 15.494], [-1.42, 3.862, 15.688], [3.08, 4.257, 15.783], [-5.928, 6.122, 15.986], [-4.455, 2.578, 16.784], [0.19, 2.831, 16.843], [-3.452, 4.687, 16.937], [-2.51, 6.833, 17.042], [-1.143, 1.257, 17.699], [-5.325, 5.45, 18.094], [0.05, 4.188, 18.596], [-3.132, 2.134, 18.724], [-6.713, 3.914, 18.847], [-2.159, 4.205, 18.926], [-5.479, 6.788, 19.802], [-5.101, 2.841, 19.924], [-0.359, 0.541, 19.96], [0.623, 2.633, 20.066], [-2.222, 5.414, 20.77], [-2.329, 1.444, 20.94], [-5.184, 4.238, 21.652], [-4.216, 6.356, 21.738], [0.557, 4.007, 21.802], [-7.409, 4.264, 21.954], [-2.384, 2.672, 22.793], [2.165, 2.946, 22.933], [-1.379, 4.708, 22.976], [-4.593, 2.676, 23.114]]}}, {"contact_face": "(130)", "contact_strains_percent": [0.6, -4.2], "area_angstrom2": 51.8, "formula": "Al12As24In15P35V8", "electron_barrier_eV": 0.5, "hole_barrier_eV": 0.86, "interface_energy_J_per_m2": 0.99, "rough_electron_barriers_at_the_semiconductors_upper_and_lower_faces_from_the_field_in_its_middle_eV": [0.76, 0.24], "k_mesh": [6, 4, 1], "largest_force_eV_per_angstrom": 0.088, "relaxation_settled": true, "thickest_mixed_layer_angstrom": 0.0, "contact_atoms": 43, "contact_atoms_over_3.6_angstrom_from_the_semiconductors": 29, "structure_from_the_learned_potential": {"lattice_angstrom": [[4.156, 4.156, 0.0], [-8.311, 4.156, 0.0], [5.037, 0.539, 38.561]], "species": ["V", "P", "P", "P", "P", "V", "P", "P", "P", "P", "In", "In", "In", "As", "As", "As", "Al", "Al", "Al", "As", "As", "As", "In", "In", "In", "As", "As", "As", "Al", "Al", "Al", "As", "As", "As", "In", "In", "In", "As", "As", "As", "Al", "Al", "Al", "As", "As", "As", "In", "In", "In", "As", "As", "As", "Al", "Al", "Al", "As", "As", "As", "In", "In", "In", "P", "P", "P", "V", "P", "P", "P", "P", "V", "P", "P", "P", "P", "V", "P", "P", "P", "P", "V", "P", "P", "P", "P", "V", "P", "P", "P", "P", "V", "P", "P", "P", "P"], "cartesian_positions_angstrom": [[-0.403, 0.382, -13.886], [-2.662, 4.231, -13.549], [-6.555, 3.878, -13.474], [0.127, 2.658, -13.336], [-3.757, 2.339, -13.196], [-6.003, 6.19, -12.887], [-3.846, 5.476, -12.208], [-1.115, 3.902, -12.001], [2.759, 4.114, -11.824], [-5.538, 4.191, -11.541], [-2.119, 1.999, -10.453], [-2.181, 6.126, -10.2], [2.015, 2.232, -10.062], [0.024, 6.199, -8.72], [-0.128, 2.094, -8.618], [-4.184, 6.264, -8.509], [-4.146, 4.12, -7.274], [0.011, 0.046, -7.21], [0.003, 4.164, -7.273], [-6.21, 4.151, -5.913], [2.068, 4.161, -5.913], [-2.073, 4.155, -5.927], [-2.078, 6.233, -4.298], [-6.233, 6.233, -4.298], [-2.078, 2.078, -4.298], [-4.156, 2.078, -2.695], [-4.156, 6.233, -2.695], [0.0, 2.078, -2.695], [-4.156, 4.156, -1.348], [0.0, 0.0, -1.348], [0.0, 4.156, -1.348], [-6.233, 4.156, 0.0], [2.078, 4.156, 0.0], [-2.078, 4.156, 0.0], [-2.078, 6.233, 1.603], [-6.233, 6.233, 1.603], [-2.078, 2.078, 1.603], [-4.156, 2.078, 3.206], [-4.156, 6.233, 3.206], [0.0, 2.078, 3.206], [-4.156, 4.156, 4.554], [0.0, 0.0, 4.554], [0.0, 4.156, 4.554], [-6.23, 4.147, 5.893], [2.072, 4.164, 5.903], [-2.078, 4.137, 5.909], [-6.233, 6.23, 7.488], [-2.069, 6.224, 7.5], [-2.097, 2.07, 7.543], [0.022, 2.017, 9.104], [-4.153, 6.257, 9.1], [-4.188, 2.087, 9.15], [0.021, 4.095, 10.42], [-4.187, 4.22, 10.466], [-4.16, 8.282, 10.522], [-2.082, 4.073, 11.73], [2.063, 4.112, 11.802], [-6.224, 4.173, 11.932], [-1.388, 6.114, 13.208], [-2.444, 2.033, 13.443], [1.815, 2.073, 13.579], [-0.276, 3.092, 14.763], [3.558, 3.497, 14.944], [-2.409, 5.269, 15.441], [0.015, 5.293, 15.696], [-6.38, 4.629, 16.153], [-3.546, 3.434, 16.295], [2.178, 4.529, 16.265], [-3.398, 6.905, 16.527], [-1.404, 2.665, 16.794], [0.641, 1.721, 17.436], [-4.788, 4.513, 17.706], [-0.61, 4.677, 17.889], [2.244, 3.154, 18.048], [-4.023, 6.506, 18.76], [-2.058, 2.049, 19.057], [-1.863, 5.853, 19.251], [-7.606, 4.629, 19.28], [0.978, 4.306, 19.405], [-5.464, 3.966, 19.85], [-3.377, 3.17, 20.414], [-0.463, 1.732, 20.602], [-4.653, 5.97, 20.906], [-1.74, 4.528, 21.054], [0.345, 3.736, 21.636], [-6.093, 3.404, 22.056], [2.475, 3.065, 22.214], [-3.266, 1.852, 22.215], [-3.032, 5.659, 22.423], [-1.13, 1.192, 22.765], [-7.39, 4.53, 23.415], [-4.46, 3.099, 23.552], [-0.289, 3.171, 23.815], [-5.763, 5.924, 24.006]]}, "structure_relaxed_in_r2scan": {"lattice_angstrom": [[4.156, 4.156, 0.0], [-8.311, 4.156, 0.0], [5.021, 0.577, 38.527]], "species": ["V", "P", "P", "P", "P", "V", "P", "P", "P", "P", "In", "In", "In", "As", "As", "As", "Al", "Al", "Al", "As", "As", "As", "In", "In", "In", "As", "As", "As", "Al", "Al", "Al", "As", "As", "As", "In", "In", "In", "As", "As", "As", "Al", "Al", "Al", "As", "As", "As", "In", "In", "In", "As", "As", "As", "Al", "Al", "Al", "As", "As", "As", "In", "In", "In", "P", "P", "P", "V", "P", "P", "P", "P", "V", "P", "P", "P", "P", "V", "P", "P", "P", "P", "V", "P", "P", "P", "P", "V", "P", "P", "P", "P", "V", "P", "P", "P", "P"], "cartesian_positions_angstrom": [[-0.432, 0.363, -13.874], [-2.686, 4.209, -13.535], [-6.541, 3.94, -13.547], [0.081, 2.613, -13.307], [-3.782, 2.333, -13.195], [-6.015, 6.188, -12.884], [-3.892, 5.393, -12.143], [-1.155, 3.869, -11.973], [2.762, 4.143, -11.839], [-5.616, 4.165, -11.56], [-2.096, 1.974, -10.402], [-2.155, 6.106, -10.217], [2.044, 2.233, -10.089], [0.021, 6.21, -8.696], [-0.085, 2.095, -8.608], [-4.165, 6.262, -8.506], [-4.15, 4.132, -7.264], [0.018, 0.038, -7.211], [0.011, 4.166, -7.269], [-6.211, 4.152, -5.898], [2.075, 4.164, -5.902], [-2.069, 4.155, -5.919], [-2.078, 6.233, -4.298], [-6.233, 6.233, -4.298], [-2.078, 2.078, -4.298], [-4.156, 2.078, -2.695], [-4.156, 6.233, -2.695], [0.0, 2.078, -2.695], [-4.156, 4.156, -1.348], [0.0, 0.0, -1.348], [0.0, 4.156, -1.348], [-6.233, 4.156, 0.0], [2.078, 4.156, 0.0], [-2.078, 4.156, 0.0], [-2.078, 6.233, 1.603], [-6.233, 6.233, 1.603], [-2.078, 2.078, 1.603], [-4.156, 2.078, 3.206], [-4.156, 6.233, 3.206], [0.0, 2.078, 3.206], [-4.156, 4.156, 4.554], [0.0, 0.0, 4.554], [0.0, 4.156, 4.554], [-6.227, 4.143, 5.893], [2.077, 4.16, 5.902], [-2.075, 4.135, 5.907], [-6.21, 6.225, 7.49], [-2.056, 6.219, 7.503], [-2.076, 2.065, 7.544], [0.045, 2.01, 9.098], [-4.134, 6.238, 9.102], [-4.169, 2.077, 9.141], [0.037, 4.085, 10.421], [-4.16, 4.196, 10.476], [-4.128, 8.272, 10.514], [-2.055, 4.058, 11.747], [2.094, 4.122, 11.786], [-6.2, 4.129, 11.946], [-1.313, 6.082, 13.249], [-2.402, 2.02, 13.485], [1.898, 2.074, 13.532], [-0.145, 3.105, 14.768], [3.6, 3.498, 14.923], [-2.43, 5.176, 15.502], [0.037, 5.303, 15.65], [-6.414, 4.611, 16.131], [-3.653, 3.402, 16.335], [2.204, 4.572, 16.229], [-3.417, 6.88, 16.548], [-1.422, 2.77, 16.688], [0.604, 1.732, 17.404], [-4.864, 4.526, 17.713], [-0.61, 4.739, 17.853], [2.212, 3.185, 18.011], [-4.069, 6.498, 18.748], [-2.079, 2.095, 19.052], [-1.869, 5.9, 19.221], [-7.676, 4.63, 19.262], [0.964, 4.348, 19.383], [-5.497, 4.01, 19.859], [-3.404, 3.205, 20.41], [-0.498, 1.767, 20.584], [-4.695, 5.997, 20.9], [-1.77, 4.566, 21.022], [0.312, 3.778, 21.604], [-6.14, 3.435, 22.035], [2.451, 3.107, 22.194], [-3.309, 1.868, 22.198], [-3.066, 5.69, 22.397], [-1.163, 1.216, 22.769], [-7.418, 4.555, 23.4], [-4.476, 3.132, 23.539], [-0.302, 3.202, 23.775], [-5.796, 5.952, 23.972]]}}, {"contact_face": "(110)", "contact_strains_percent": [3.2, -4.8], "area_angstrom2": 103.6, "formula": "Al24As48In29P77V18", "electron_barrier_eV": 0.78, "hole_barrier_eV": 0.58, "interface_energy_J_per_m2": 1.12, "rough_electron_barriers_at_the_semiconductors_upper_and_lower_faces_from_the_field_in_its_middle_eV": [1.08, 0.48], "k_mesh": [4, 2, 1], "largest_force_eV_per_angstrom": 0.076, "relaxation_settled": true, "thickest_mixed_layer_angstrom": 0.0, "contact_atoms": 95, "contact_atoms_over_3.6_angstrom_from_the_semiconductors": 75, "structure_from_the_learned_potential": {"lattice_angstrom": [[4.156, 8.311, 0.0], [-8.311, 8.311, 0.0], [-3.617, -1.115, 40.485]], "species": ["P", "P", "P", "P", "V", "V", "V", "P", "P", "V", "P", "P", "V", "P", "V", "P", "P", "P", "P", "P", "P", "P", "P", "P", "P", "P", "P", "In", "In", "In", "In", "As", "As", "As", "As", "In", "As", "As", "Al", "Al", "Al", "Al", "Al", "Al", "As", "As", "As", "As", "As", "As", "In", "In", "In", "In", "In", "In", "As", "As", "As", "As", "As", "As", "Al", "Al", "Al", "Al", "Al", "Al", "As", "As", "As", "As", "As", "As", "In", "In", "In", "In", "In", "In", "As", "As", "As", "As", "As", "As", "Al", "Al", "Al", "Al", "Al", "Al", "As", "As", "As", "As", "As", "As", "In", "In", "In", "In", "In", "In", "As", "As", "As", "As", "As", "As", "Al", "Al", "Al", "Al", "Al", "Al", "As", "As", "As", "As", "As", "As", "In", "In", "In", "In", "In", "In", "P", "P", "P", "P", "P", "P", "P", "P", "P", "P", "P", "V", "V", "V", "P", "P", "P", "P", "P", "P", "V", "V", "V", "P", "P", "P", "P", "P", "P", "P", "P", "P", "P", "P", "P", "P", "P", "P", "P", "P", "P", "V", "V", "V", "P", "P", "P", "P", "P", "P", "V", "V", "V", "P", "P", "P", "P", "P", "P", "P", "P", "P", "P", "P", "P", "P", "P", "P"], "cartesian_positions_angstrom": [[-0.311, 4.868, -15.047], [-7.255, 7.659, -15.045], [-1.698, 10.422, -15.022], [-3.7, 12.791, -14.534], [1.412, 6.45, -14.471], [-5.538, 9.214, -14.426], [0.006, 11.997, -14.42], [-2.357, 7.281, -14.361], [-1.01, 1.752, -14.369], [-0.405, 8.75, -13.981], [3.28, 7.906, -13.95], [-2.2, 5.121, -13.901], [-5.988, 5.99, -13.952], [-3.63, 10.646, -13.933], [0.91, 3.173, -13.915], [-5.615, 13.004, -13.43], [-4.267, 7.504, -13.249], [1.242, 10.305, -13.242], [0.251, 7.052, -12.543], [-1.148, 12.582, -12.467], [-6.75, 9.641, -12.461], [-1.203, 5.544, -11.942], [-2.918, 11.408, -11.957], [4.034, 8.235, -11.924], [-3.042, 14.661, -11.957], [0.013, 3.704, -11.768], [-4.545, 12.926, -11.494], [-2.983, 7.226, -10.919], [-1.845, 2.101, -10.701], [-2.133, 9.758, -10.041], [-6.306, 10.774, -10.145], [0.175, 10.356, -8.917], [-4.213, 6.275, -8.694], [-0.09, 2.047, -8.57], [-4.208, 10.422, -8.53], [-2.522, 14.61, -9.49], [3.47, 6.255, -8.229], [0.854, 6.216, -8.825], [0.071, 12.395, -7.408], [-4.177, 8.317, -7.219], [-4.222, 12.44, -7.105], [-0.11, 0.08, -7.1], [0.102, 4.245, -7.364], [0.173, 8.246, -7.453], [-2.017, 12.474, -5.971], [-6.261, 8.291, -5.892], [-6.284, 12.425, -5.814], [1.997, 8.354, -5.811], [-2.03, 4.187, -6.0], [-1.989, 8.303, -6.023], [-2.078, 10.389, -4.298], [-6.233, 6.233, -4.298], [-6.233, 10.389, -4.298], [2.078, 6.233, -4.298], [2.078, 10.389, -4.298], [-2.078, 6.233, -4.298], [0.0, 10.389, -2.695], [-4.156, 6.233, -2.695], [-4.156, 10.389, -2.695], [-4.156, 14.545, -2.695], [0.0, 2.078, -2.695], [0.0, 6.233, -2.695], [0.0, 12.467, -1.348], [-4.156, 8.311, -1.348], [-4.156, 12.467, -1.348], [0.0, 0.0, -1.348], [0.0, 4.156, -1.348], [0.0, 8.311, -1.348], [-2.078, 12.467, 0.0], [-6.233, 8.311, 0.0], [-6.233, 12.467, 0.0], [2.078, 8.311, 0.0], [-2.078, 4.156, 0.0], [-2.078, 8.311, 0.0], [-2.078, 10.389, 1.603], [-6.233, 6.233, 1.603], [-6.233, 10.389, 1.603], [2.078, 6.233, 1.603], [2.078, 10.389, 1.603], [-2.078, 6.233, 1.603], [0.0, 10.389, 3.206], [-4.156, 6.233, 3.206], [-4.156, 10.389, 3.206], [-4.156, 14.545, 3.206], [0.0, 2.078, 3.206], [0.0, 6.233, 3.206], [0.0, 12.467, 4.554], [-4.156, 8.311, 4.554], [-4.156, 12.467, 4.554], [0.0, 0.0, 4.554], [0.0, 4.156, 4.554], [0.0, 8.311, 4.554], [-2.074, 12.454, 5.902], [-6.235, 8.298, 5.899], [-6.235, 12.478, 5.898], [2.069, 8.302, 5.904], [-2.079, 4.148, 5.896], [-2.071, 8.307, 5.903], [-6.239, 10.39, 7.489], [2.045, 10.382, 7.508], [-2.054, 6.226, 7.507], [-6.226, 6.218, 7.516], [-2.058, 10.382, 7.524], [2.043, 6.232, 7.532], [-4.168, 14.598, 9.085], [-4.159, 10.318, 9.076], [-0.018, 2.188, 9.077], [-4.12, 6.137, 9.103], [0.006, 10.337, 9.167], [-0.024, 6.23, 9.185], [-4.196, 12.451, 10.334], [0.006, 0.126, 10.385], [-4.119, 8.206, 10.43], [-4.096, 4.096, 10.535], [-0.095, 4.17, 10.584], [0.026, 8.282, 10.581], [-2.117, 12.377, 11.643], [-6.222, 8.33, 11.682], [2.068, 4.193, 11.755], [2.169, 8.421, 11.817], [-2.1, 8.221, 11.911], [-2.126, 4.12, 12.091], [-2.648, 14.509, 13.098], [-5.511, 10.41, 13.112], [2.86, 6.267, 13.181], [-2.723, 10.402, 13.269], [1.792, 10.268, 13.765], [-2.286, 6.297, 13.802], [0.007, 8.607, 14.873], [-5.054, 5.916, 14.903], [-0.101, 12.21, 15.023], [1.179, 6.8, 15.085], [-6.47, 10.221, 15.474], [-0.308, 5.246, 15.546], [-7.324, 8.183, 15.581], [-1.728, 10.841, 15.594], [-1.312, 1.935, 16.307], [-4.043, 13.045, 16.367], [-2.654, 7.471, 16.388], [-2.346, 14.654, 16.916], [-0.988, 9.034, 16.961], [0.423, 3.418, 16.971], [-4.843, 9.995, 16.996], [-3.369, 4.326, 17.003], [2.175, 7.11, 17.026], [-4.617, 7.81, 17.339], [2.348, 4.945, 17.396], [0.943, 10.492, 17.445], [-2.864, 11.367, 17.539], [-0.096, 0.242, 17.573], [-1.448, 5.785, 17.567], [-1.139, 12.935, 18.1], [0.262, 7.344, 18.137], [-6.672, 10.117, 18.256], [-0.75, 3.966, 18.903], [-2.173, 9.53, 18.918], [-3.523, 15.059, 18.905], [-2.713, 6.287, 19.481], [-4.061, 11.818, 19.519], [2.836, 9.025, 19.52], [-5.239, 13.66, 19.504], [-2.467, 2.578, 19.506], [-3.893, 8.152, 19.474], [1.146, 7.633, 20.13], [-4.398, 4.88, 20.104], [-5.74, 10.424, 20.183], [0.143, 4.224, 20.921], [-1.263, 9.779, 20.932], [-6.789, 7.0, 20.932], [0.453, 11.363, 21.477], [-5.081, 8.583, 21.504], [1.85, 5.812, 21.486], [-1.89, 6.654, 21.519], [-3.261, 12.187, 21.549], [-0.499, 1.093, 21.545], [-4.573, 15.567, 22.026], [-1.809, 4.502, 21.99], [-3.193, 10.035, 22.036], [-6.918, 10.856, 22.075], [-0.002, 8.094, 22.068], [-1.373, 13.636, 22.069], [1.714, 9.666, 22.619], [-3.814, 6.9, 22.615], [-5.198, 12.441, 22.633], [0.699, 6.278, 23.437], [-0.685, 11.816, 23.445], [-6.234, 9.046, 23.458], [-1.208, 8.572, 24.044], [-2.579, 14.103, 24.052], [0.14, 2.994, 23.986], [-3.766, 15.953, 24.076], [-1.005, 4.872, 24.033], [-2.388, 10.424, 24.076], [-1.553, 1.587, 24.632], [-2.895, 7.15, 24.619], [-4.274, 12.706, 24.627]]}, "structure_relaxed_in_r2scan": {"lattice_angstrom": [[4.156, 8.311, 0.0], [-8.311, 8.311, 0.0], [-3.649, -1.131, 40.495]], "species": ["P", "P", "P", "P", "V", "V", "V", "P", "P", "V", "P", "P", "V", "P", "V", "P", "P", "P", "P", "P", "P", "P", "P", "P", "P", "P", "P", "In", "In", "In", "In", "As", "As", "As", "As", "In", "As", "As", "Al", "Al", "Al", "Al", "Al", "Al", "As", "As", "As", "As", "As", "As", "In", "In", "In", "In", "In", "In", "As", "As", "As", "As", "As", "As", "Al", "Al", "Al", "Al", "Al", "Al", "As", "As", "As", "As", "As", "As", "In", "In", "In", "In", "In", "In", "As", "As", "As", "As", "As", "As", "Al", "Al", "Al", "Al", "Al", "Al", "As", "As", "As", "As", "As", "As", "In", "In", "In", "In", "In", "In", "As", "As", "As", "As", "As", "As", "Al", "Al", "Al", "Al", "Al", "Al", "As", "As", "As", "As", "As", "As", "In", "In", "In", "In", "In", "In", "P", "P", "P", "P", "P", "P", "P", "P", "P", "P", "P", "V", "V", "V", "P", "P", "P", "P", "P", "P", "V", "V", "V", "P", "P", "P", "P", "P", "P", "P", "P", "P", "P", "P", "P", "P", "P", "P", "P", "P", "P", "V", "V", "V", "P", "P", "P", "P", "P", "P", "V", "V", "V", "P", "P", "P", "P", "P", "P", "P", "P", "P", "P", "P", "P", "P", "P", "P"], "cartesian_positions_angstrom": [[-0.283, 4.828, -15.034], [-7.237, 7.634, -15.057], [-1.687, 10.418, -15.03], [-3.711, 12.784, -14.532], [1.416, 6.468, -14.462], [-5.534, 9.251, -14.452], [0.008, 12.013, -14.424], [-2.365, 7.267, -14.355], [-1.021, 1.738, -14.364], [-0.411, 8.746, -13.974], [3.298, 7.901, -13.975], [-2.19, 5.111, -13.912], [-5.966, 5.954, -13.96], [-3.642, 10.644, -13.951], [0.932, 3.123, -13.895], [-5.616, 13.018, -13.424], [-4.283, 7.528, -13.247], [1.222, 10.316, -13.251], [0.224, 7.023, -12.576], [-1.136, 12.602, -12.424], [-6.728, 9.593, -12.445], [-1.218, 5.517, -11.938], [-2.894, 11.404, -11.973], [4.015, 8.217, -11.939], [-3.056, 14.66, -11.99], [0.022, 3.674, -11.76], [-4.524, 12.949, -11.499], [-2.993, 7.234, -10.931], [-1.883, 2.142, -10.706], [-2.144, 9.761, -10.052], [-6.373, 10.664, -10.101], [0.154, 10.353, -8.896], [-4.232, 6.272, -8.69], [-0.145, 2.051, -8.539], [-4.228, 10.432, -8.541], [-2.516, 14.633, -9.54], [3.508, 6.257, -8.207], [0.95, 6.215, -8.842], [0.063, 12.395, -7.395], [-4.186, 8.32, -7.227], [-4.207, 12.427, -7.09], [-0.103, 0.091, -7.068], [0.118, 4.255, -7.355], [0.176, 8.236, -7.451], [-2.009, 12.468, -5.955], [-6.252, 8.293, -5.881], [-6.278, 12.428, -5.814], [1.989, 8.351, -5.804], [-2.024, 4.196, -5.995], [-1.991, 8.298, -6.026], [-2.078, 10.389, -4.298], [-6.233, 6.233, -4.298], [-6.233, 10.389, -4.298], [2.078, 6.233, -4.298], [2.078, 10.389, -4.298], [-2.078, 6.233, -4.298], [0.0, 10.389, -2.695], [-4.156, 6.233, -2.695], [-4.156, 10.389, -2.695], [-4.156, 14.545, -2.695], [0.0, 2.078, -2.695], [0.0, 6.233, -2.695], [0.0, 12.467, -1.348], [-4.156, 8.311, -1.348], [-4.156, 12.467, -1.348], [0.0, 0.0, -1.348], [0.0, 4.156, -1.348], [0.0, 8.311, -1.348], [-2.078, 12.467, 0.0], [-6.233, 8.311, 0.0], [-6.233, 12.467, 0.0], [2.078, 8.311, 0.0], [-2.078, 4.156, 0.0], [-2.078, 8.311, 0.0], [-2.078, 10.389, 1.603], [-6.233, 6.233, 1.603], [-6.233, 10.389, 1.603], [2.078, 6.233, 1.603], [2.078, 10.389, 1.603], [-2.078, 6.233, 1.603], [0.0, 10.389, 3.206], [-4.156, 6.233, 3.206], [-4.156, 10.389, 3.206], [-4.156, 14.545, 3.206], [0.0, 2.078, 3.206], [0.0, 6.233, 3.206], [0.0, 12.467, 4.554], [-4.156, 8.311, 4.554], [-4.156, 12.467, 4.554], [0.0, 0.0, 4.554], [0.0, 4.156, 4.554], [0.0, 8.311, 4.554], [-2.072, 12.457, 5.897], [-6.23, 8.299, 5.895], [-6.229, 12.474, 5.896], [2.073, 8.297, 5.897], [-2.076, 4.148, 5.893], [-2.069, 8.307, 5.895], [-6.211, 10.386, 7.485], [2.063, 10.375, 7.498], [-2.031, 6.227, 7.498], [-6.206, 6.22, 7.509], [-2.05, 10.382, 7.51], [2.069, 6.228, 7.526], [-4.142, 14.595, 9.075], [-4.134, 10.317, 9.077], [0.003, 2.17, 9.052], [-4.096, 6.145, 9.085], [0.015, 10.317, 9.137], [0.001, 6.215, 9.166], [-4.177, 12.455, 10.334], [0.038, 0.117, 10.374], [-4.086, 8.203, 10.434], [-4.081, 4.084, 10.475], [-0.055, 4.146, 10.548], [0.057, 8.265, 10.556], [-2.073, 12.41, 11.62], [-6.19, 8.346, 11.672], [2.089, 4.195, 11.758], [2.196, 8.392, 11.802], [-2.047, 8.217, 11.93], [-2.11, 4.05, 12.033], [-2.629, 14.532, 13.077], [-5.449, 10.415, 13.108], [2.901, 6.25, 13.195], [-2.685, 10.43, 13.228], [1.815, 10.232, 13.729], [-2.205, 6.186, 13.698], [0.036, 8.658, 14.897], [-5.073, 5.989, 14.942], [-0.082, 12.291, 15.024], [1.196, 6.823, 15.076], [-6.432, 10.298, 15.448], [-0.33, 5.29, 15.518], [-7.262, 8.271, 15.651], [-1.726, 10.918, 15.579], [-1.32, 1.913, 16.312], [-4.065, 13.022, 16.359], [-2.702, 7.455, 16.44], [-2.387, 14.706, 16.9], [-1.043, 9.084, 16.922], [0.399, 3.447, 16.956], [-4.863, 10.024, 17.042], [-3.402, 4.352, 17.024], [2.133, 7.091, 17.036], [-4.64, 7.835, 17.403], [2.343, 4.948, 17.422], [0.928, 10.521, 17.438], [-2.888, 11.359, 17.549], [-0.119, 0.204, 17.566], [-1.478, 5.777, 17.562], [-1.174, 12.981, 18.106], [0.218, 7.406, 18.115], [-6.719, 10.156, 18.265], [-0.763, 3.945, 18.896], [-2.19, 9.523, 18.928], [-3.552, 15.034, 18.915], [-2.733, 6.296, 19.499], [-4.092, 11.826, 19.536], [2.803, 9.044, 19.546], [-5.265, 13.671, 19.522], [-2.494, 2.599, 19.5], [-3.896, 8.172, 19.501], [1.109, 7.662, 20.116], [-4.431, 4.908, 20.099], [-5.777, 10.452, 20.184], [0.139, 4.209, 20.916], [-1.269, 9.77, 20.933], [-6.798, 6.976, 20.928], [0.42, 11.406, 21.469], [-5.108, 8.614, 21.511], [1.816, 5.847, 21.48], [-1.927, 6.663, 21.539], [-3.3, 12.192, 21.568], [-0.534, 1.096, 21.56], [-4.579, 15.57, 22.02], [-1.82, 4.508, 21.974], [-3.197, 10.044, 22.027], [-6.928, 10.828, 22.1], [-0.016, 8.072, 22.084], [-1.38, 13.608, 22.09], [1.672, 9.696, 22.62], [-3.855, 6.927, 22.641], [-5.24, 12.463, 22.641], [0.678, 6.25, 23.441], [-0.692, 11.788, 23.461], [-6.261, 9.016, 23.463], [-1.231, 8.562, 24.051], [-2.605, 14.085, 24.066], [0.102, 2.976, 23.994], [-3.792, 15.939, 24.075], [-1.037, 4.858, 24.017], [-2.405, 10.42, 24.07], [-1.577, 1.58, 24.625], [-2.92, 7.152, 24.642], [-4.298, 12.699, 24.627]]}}, {"contact_face": "(13-1)", "contact_strains_percent": [-1.0, -5.4], "area_angstrom2": 103.6, "formula": "Al24As48In30P80V20", "electron_barrier_eV": 0.68, "hole_barrier_eV": 0.68, "interface_energy_J_per_m2": 0.98, "rough_electron_barriers_at_the_semiconductors_upper_and_lower_faces_from_the_field_in_its_middle_eV": [0.87, 0.48], "k_mesh": [4, 2, 1], "largest_force_eV_per_angstrom": 0.069, "relaxation_settled": true, "thickest_mixed_layer_angstrom": 0.0, "contact_atoms": 100, "contact_atoms_over_3.6_angstrom_from_the_semiconductors": 66, "structure_from_the_learned_potential": {"lattice_angstrom": [[4.156, 8.311, 0.0], [-8.311, 8.311, 0.0], [-0.628, -1.895, 40.44]], "species": ["P", "P", "P", "P", "P", "P", "P", "P", "P", "P", "P", "P", "V", "P", "V", "P", "V", "V", "P", "P", "P", "P", "P", "P", "P", "P", "In", "In", "In", "In", "In", "In", "As", "As", "As", "As", "As", "As", "Al", "Al", "Al", "Al", "Al", "Al", "As", "As", "As", "As", "As", "As", "In", "In", "In", "In", "In", "In", "As", "As", "As", "As", "As", "As", "Al", "Al", "Al", "Al", "Al", "Al", "As", "As", "As", "As", "As", "As", "In", "In", "In", "In", "In", "In", "As", "As", "As", "As", "As", "As", "Al", "Al", "Al", "Al", "Al", "Al", "As", "As", "As", "As", "As", "As", "In", "In", "In", "In", "In", "In", "As", "As", "As", "As", "As", "As", "Al", "Al", "Al", "Al", "Al", "Al", "As", "As", "As", "As", "As", "As", "In", "In", "In", "In", "In", "In", "P", "P", "P", "P", "P", "P", "P", "P", "V", "V", "V", "V", "P", "P", "P", "P", "P", "P", "P", "P", "P", "P", "P", "P", "P", "P", "P", "P", "V", "V", "V", "V", "P", "P", "P", "P", "P", "P", "P", "P", "P", "P", "P", "P", "P", "P", "P", "P", "V", "V", "V", "V", "P", "P", "P", "P", "P", "P", "P", "P", "P", "P", "P", "P", "P", "P", "P", "P", "V", "V", "V", "V", "P", "P"], "cartesian_positions_angstrom": [[-5.249, 5.846, -15.384], [0.97, 5.845, -15.368], [-5.643, 11.301, -15.2], [0.583, 11.302, -15.163], [-0.794, 8.436, -15.053], [-7.039, 8.468, -15.013], [-2.893, 11.084, -13.507], [-0.8, 2.784, -13.484], [1.976, 8.186, -13.43], [-4.292, 8.18, -13.288], [-2.726, 5.37, -13.206], [-4.855, 13.638, -13.178], [-4.989, 6.015, -13.113], [-6.066, 10.72, -13.075], [1.234, 6.06, -13.054], [0.185, 10.663, -13.023], [-0.268, 8.397, -12.828], [-6.538, 8.445, -12.682], [-3.042, 14.609, -12.612], [-2.478, 9.149, -12.463], [0.769, 3.85, -12.39], [-0.477, 0.839, -12.461], [-1.317, 12.125, -12.362], [-1.015, 6.324, -12.272], [-2.354, 3.454, -12.095], [-4.443, 11.779, -12.1], [1.944, 6.691, -10.421], [-6.29, 9.898, -10.216], [-2.103, 10.539, -10.218], [-6.317, 6.926, -10.204], [2.167, 9.774, -10.166], [-1.888, 6.138, -9.932], [-4.191, 6.241, -8.726], [-4.252, 14.614, -8.729], [0.021, 10.354, -8.651], [-4.198, 10.411, -8.638], [0.017, 2.083, -8.574], [0.187, 6.232, -8.438], [-0.017, 12.455, -7.303], [-4.125, 8.326, -7.273], [-4.171, 12.529, -7.332], [-0.006, -0.007, -7.249], [0.025, 4.127, -7.188], [-0.014, 8.339, -7.188], [-2.094, 12.476, -5.953], [-6.218, 8.298, -5.927], [-6.194, 12.461, -5.896], [2.084, 8.323, -5.887], [-2.101, 4.157, -5.924], [-2.091, 8.312, -5.889], [-2.078, 10.389, -4.298], [-6.233, 6.233, -4.298], [-6.233, 10.389, -4.298], [2.078, 6.233, -4.298], [2.078, 10.389, -4.298], [-2.078, 6.233, -4.298], [0.0, 10.389, -2.695], [-4.156, 6.233, -2.695], [-4.156, 10.389, -2.695], [-4.156, 14.545, -2.695], [0.0, 2.078, -2.695], [0.0, 6.233, -2.695], [0.0, 12.467, -1.348], [-4.156, 8.311, -1.348], [-4.156, 12.467, -1.348], [0.0, 0.0, -1.348], [0.0, 4.156, -1.348], [0.0, 8.311, -1.348], [-2.078, 12.467, 0.0], [-6.233, 8.311, 0.0], [-6.233, 12.467, 0.0], [2.078, 8.311, 0.0], [-2.078, 4.156, 0.0], [-2.078, 8.311, 0.0], [-2.078, 10.389, 1.603], [-6.233, 6.233, 1.603], [-6.233, 10.389, 1.603], [2.078, 6.233, 1.603], [2.078, 10.389, 1.603], [-2.078, 6.233, 1.603], [0.0, 10.389, 3.206], [-4.156, 6.233, 3.206], [-4.156, 10.389, 3.206], [-4.156, 14.545, 3.206], [0.0, 2.078, 3.206], [0.0, 6.233, 3.206], [0.0, 12.467, 4.554], [-4.156, 8.311, 4.554], [-4.156, 12.467, 4.554], [0.0, 0.0, 4.554], [0.0, 4.156, 4.554], [0.0, 8.311, 4.554], [-2.079, 12.447, 5.89], [-6.233, 8.304, 5.908], [-6.236, 12.464, 5.891], [2.075, 8.318, 5.914], [-2.076, 4.145, 5.887], [-2.075, 8.306, 5.916], [-2.088, 14.517, 7.496], [2.071, 6.224, 7.504], [-2.065, 6.207, 7.504], [-6.244, 10.395, 7.504], [-2.09, 2.094, 7.524], [-2.077, 10.39, 7.527], [-4.154, 6.122, 9.086], [-4.16, 14.537, 9.102], [-4.169, 10.384, 9.11], [-0.006, 2.123, 9.122], [0.004, 6.219, 9.127], [-0.001, 10.419, 9.156], [-4.163, 8.222, 10.336], [4.125, 8.334, 10.41], [-0.015, 8.315, 10.44], [-4.153, 12.469, 10.48], [0.016, 4.173, 10.54], [-4.135, 4.14, 10.602], [-6.228, 8.224, 11.672], [-2.127, 8.274, 11.69], [2.058, 8.296, 11.795], [-6.195, 12.508, 11.884], [-2.118, 12.43, 11.937], [-2.031, 4.116, 11.974], [-5.746, 10.253, 13.261], [-2.667, 10.246, 13.37], [-2.669, 14.598, 13.375], [-2.014, 6.322, 13.475], [2.515, 6.334, 13.537], [-1.799, 1.933, 13.576], [-3.75, 4.177, 15.303], [-7.177, 9.589, 15.367], [-0.987, 9.561, 15.384], [-5.774, 12.419, 15.46], [0.653, 6.753, 15.59], [-5.65, 6.761, 15.729], [-0.587, 3.783, 15.742], [-2.709, 12.076, 15.868], [-3.749, 15.776, 15.958], [-1.632, 7.481, 15.979], [-1.117, 1.578, 16.244], [-3.213, 9.871, 16.291], [-2.112, 5.214, 16.309], [0.732, 10.57, 16.358], [-4.195, 13.53, 16.415], [-5.516, 10.497, 16.518], [-3.876, 7.721, 16.574], [2.328, 7.756, 16.594], [0.974, 4.878, 16.765], [-1.084, 13.163, 16.763], [-7.381, 7.496, 18.26], [-1.135, 7.474, 18.257], [-2.535, 4.616, 18.43], [-4.614, 12.939, 18.515], [-0.855, 1.792, 18.575], [-2.93, 10.084, 18.599], [-4.257, 7.08, 18.723], [1.969, 7.093, 18.721], [-5.203, 10.781, 18.829], [1.029, 10.78, 18.763], [-4.775, 4.894, 19.148], [1.442, 4.909, 19.166], [-5.75, 8.602, 19.212], [0.476, 8.61, 19.2], [-2.882, 13.914, 19.372], [-0.822, 5.579, 19.353], [-1.202, 11.049, 19.495], [0.864, 2.749, 19.504], [-2.643, 8.181, 19.703], [3.583, 8.201, 19.695], [-4.703, 10.82, 21.132], [1.528, 10.822, 21.093], [-6.114, 7.969, 21.329], [0.116, 7.969, 21.318], [-4.412, 5.107, 21.456], [1.817, 5.107, 21.463], [-1.584, 10.409, 21.612], [0.488, 2.102, 21.618], [-2.518, 14.123, 21.674], [-0.45, 5.806, 21.651], [-2.134, 8.224, 22.025], [-4.215, 16.538, 22.021], [-3.083, 11.94, 22.071], [-1.018, 3.628, 22.058], [-4.394, 8.928, 22.25], [1.835, 8.936, 22.234], [-2.699, 6.066, 22.374], [-4.766, 14.376, 22.369], [0.036, 11.519, 22.564], [-6.206, 11.523, 22.583], [-2.001, 14.187, 23.987], [0.072, 5.845, 23.942], [-3.462, 11.293, 24.182], [-1.386, 2.99, 24.176], [-1.75, 8.458, 24.332], [-7.998, 8.46, 24.334], [-3.069, 5.421, 24.489], [-5.124, 13.738, 24.482], [-4.018, 9.134, 24.56], [2.198, 9.148, 24.551], [0.528, 11.548, 24.893], [-5.707, 11.559, 24.891], [-4.545, 6.952, 25.004], [1.685, 6.952, 24.918]]}, "structure_relaxed_in_r2scan": {"lattice_angstrom": [[4.156, 8.311, 0.0], [-8.311, 8.311, 0.0], [-0.752, -1.868, 40.458]], "species": ["P", "P", "P", "P", "P", "P", "P", "P", "P", "P", "P", "P", "V", "P", "V", "P", "V", "V", "P", "P", "P", "P", "P", "P", "P", "P", "In", "In", "In", "In", "In", "In", "As", "As", "As", "As", "As", "As", "Al", "Al", "Al", "Al", "Al", "Al", "As", "As", "As", "As", "As", "As", "In", "In", "In", "In", "In", "In", "As", "As", "As", "As", "As", "As", "Al", "Al", "Al", "Al", "Al", "Al", "As", "As", "As", "As", "As", "As", "In", "In", "In", "In", "In", "In", "As", "As", "As", "As", "As", "As", "Al", "Al", "Al", "Al", "Al", "Al", "As", "As", "As", "As", "As", "As", "In", "In", "In", "In", "In", "In", "As", "As", "As", "As", "As", "As", "Al", "Al", "Al", "Al", "Al", "Al", "As", "As", "As", "As", "As", "As", "In", "In", "In", "In", "In", "In", "P", "P", "P", "P", "P", "P", "P", "P", "V", "V", "V", "V", "P", "P", "P", "P", "P", "P", "P", "P", "P", "P", "P", "P", "P", "P", "P", "P", "V", "V", "V", "V", "P", "P", "P", "P", "P", "P", "P", "P", "P", "P", "P", "P", "P", "P", "P", "P", "V", "V", "V", "V", "P", "P", "P", "P", "P", "P", "P", "P", "P", "P", "P", "P", "P", "P", "P", "P", "V", "V", "V", "V", "P", "P"], "cartesian_positions_angstrom": [[-5.172, 5.809, -15.355], [1.062, 5.81, -15.372], [-5.618, 11.307, -15.203], [0.6, 11.288, -15.164], [-0.745, 8.424, -15.026], [-6.993, 8.474, -15.007], [-2.891, 11.084, -13.497], [-0.808, 2.765, -13.436], [2.001, 8.172, -13.39], [-4.257, 8.17, -13.252], [-2.736, 5.4, -13.166], [-4.874, 13.652, -13.112], [-4.992, 6.026, -13.075], [-6.057, 10.712, -13.063], [1.212, 6.057, -13.031], [0.207, 10.668, -13.012], [-0.219, 8.394, -12.79], [-6.494, 8.438, -12.681], [-3.041, 14.609, -12.653], [-2.439, 9.15, -12.474], [0.771, 3.878, -12.426], [-0.429, 0.822, -12.453], [-1.317, 12.127, -12.367], [-1.011, 6.332, -12.238], [-2.36, 3.47, -12.064], [-4.442, 11.761, -12.091], [1.916, 6.667, -10.386], [-6.298, 9.853, -10.202], [-2.112, 10.584, -10.219], [-6.302, 6.893, -10.216], [2.097, 9.69, -10.19], [-1.911, 6.088, -9.891], [-4.207, 6.239, -8.69], [-4.245, 14.593, -8.737], [-0.007, 10.368, -8.641], [-4.208, 10.409, -8.631], [-0.024, 2.088, -8.612], [0.169, 6.221, -8.399], [-0.034, 12.449, -7.283], [-4.136, 8.332, -7.258], [-4.183, 12.516, -7.319], [-0.017, 0.003, -7.276], [0.01, 4.104, -7.19], [-0.029, 8.346, -7.186], [-2.109, 12.478, -5.936], [-6.235, 8.302, -5.926], [-6.21, 12.46, -5.892], [2.08, 8.323, -5.889], [-2.112, 4.154, -5.916], [-2.1, 8.313, -5.879], [-2.078, 10.389, -4.298], [-6.233, 6.233, -4.298], [-6.233, 10.389, -4.298], [2.078, 6.233, -4.298], [2.078, 10.389, -4.298], [-2.078, 6.233, -4.298], [0.0, 10.389, -2.695], [-4.156, 6.233, -2.695], [-4.156, 10.389, -2.695], [-4.156, 14.545, -2.695], [0.0, 2.078, -2.695], [0.0, 6.233, -2.695], [0.0, 12.467, -1.348], [-4.156, 8.311, -1.348], [-4.156, 12.467, -1.348], [0.0, 0.0, -1.348], [0.0, 4.156, -1.348], [0.0, 8.311, -1.348], [-2.078, 12.467, 0.0], [-6.233, 8.311, 0.0], [-6.233, 12.467, 0.0], [2.078, 8.311, 0.0], [-2.078, 4.156, 0.0], [-2.078, 8.311, 0.0], [-2.078, 10.389, 1.603], [-6.233, 6.233, 1.603], [-6.233, 10.389, 1.603], [2.078, 6.233, 1.603], [2.078, 10.389, 1.603], [-2.078, 6.233, 1.603], [0.0, 10.389, 3.206], [-4.156, 6.233, 3.206], [-4.156, 10.389, 3.206], [-4.156, 14.545, 3.206], [0.0, 2.078, 3.206], [0.0, 6.233, 3.206], [0.0, 12.467, 4.554], [-4.156, 8.311, 4.554], [-4.156, 12.467, 4.554], [0.0, 0.0, 4.554], [0.0, 4.156, 4.554], [0.0, 8.311, 4.554], [-2.078, 12.458, 5.89], [-6.231, 8.313, 5.904], [-6.236, 12.47, 5.887], [2.074, 8.325, 5.908], [-2.076, 4.155, 5.882], [-2.076, 8.317, 5.911], [-2.079, 14.53, 7.494], [2.072, 6.23, 7.494], [-2.066, 6.219, 7.494], [-6.236, 10.404, 7.501], [-2.091, 2.104, 7.513], [-2.073, 10.401, 7.523], [-4.146, 6.14, 9.078], [-4.161, 14.56, 9.076], [-4.163, 10.401, 9.098], [-0.008, 2.142, 9.096], [0.002, 6.245, 9.102], [0.003, 10.432, 9.143], [-4.136, 8.241, 10.331], [4.126, 8.356, 10.388], [0.001, 8.33, 10.432], [-4.156, 12.498, 10.453], [0.005, 4.199, 10.497], [-4.141, 4.153, 10.584], [-6.223, 8.255, 11.632], [-2.101, 8.334, 11.693], [2.075, 8.314, 11.796], [-6.216, 12.558, 11.835], [-2.121, 12.484, 11.916], [-2.029, 4.163, 11.951], [-5.774, 10.31, 13.196], [-2.773, 10.32, 13.344], [-2.697, 14.658, 13.337], [-2.014, 6.368, 13.468], [2.545, 6.344, 13.542], [-1.718, 1.986, 13.532], [-3.654, 4.124, 15.308], [-7.102, 9.539, 15.339], [-0.931, 9.532, 15.419], [-5.683, 12.369, 15.448], [0.683, 6.731, 15.573], [-5.613, 6.73, 15.679], [-0.512, 3.717, 15.772], [-2.636, 12.013, 15.9], [-3.732, 15.755, 15.949], [-1.611, 7.457, 15.964], [-1.004, 1.524, 16.212], [-3.121, 9.823, 16.273], [-2.033, 5.166, 16.319], [0.827, 10.499, 16.335], [-4.123, 13.488, 16.415], [-5.423, 10.441, 16.502], [-3.835, 7.685, 16.526], [2.375, 7.717, 16.56], [1.061, 4.863, 16.713], [-1.004, 13.15, 16.711], [-7.366, 7.477, 18.258], [-1.12, 7.429, 18.268], [-2.495, 4.591, 18.43], [-4.574, 12.922, 18.511], [-0.885, 1.795, 18.586], [-2.95, 10.087, 18.601], [-4.243, 7.08, 18.687], [1.987, 7.084, 18.705], [-5.247, 10.803, 18.856], [0.989, 10.787, 18.8], [-4.726, 4.864, 19.115], [1.492, 4.876, 19.131], [-5.74, 8.593, 19.197], [0.485, 8.59, 19.196], [-2.841, 13.887, 19.364], [-0.782, 5.54, 19.348], [-1.23, 11.057, 19.513], [0.836, 2.757, 19.513], [-2.638, 8.178, 19.679], [3.592, 8.2, 19.676], [-4.72, 10.806, 21.166], [1.5, 10.805, 21.139], [-6.118, 7.963, 21.315], [0.114, 7.962, 21.322], [-4.46, 5.125, 21.475], [1.771, 5.135, 21.476], [-1.613, 10.409, 21.622], [0.458, 2.109, 21.628], [-2.579, 14.148, 21.716], [-0.518, 5.833, 21.704], [-2.123, 8.207, 22.02], [-4.2, 16.528, 22.013], [-3.107, 11.944, 22.099], [-1.045, 3.634, 22.086], [-4.402, 8.911, 22.25], [1.829, 8.918, 22.254], [-2.754, 6.077, 22.408], [-4.82, 14.398, 22.4], [-0.003, 11.538, 22.576], [-6.235, 11.545, 22.58], [-2.067, 14.185, 24.043], [0.007, 5.847, 23.997], [-3.497, 11.29, 24.201], [-1.426, 2.986, 24.202], [-1.859, 8.471, 24.375], [-8.094, 8.49, 24.366], [-3.13, 5.423, 24.522], [-5.2, 13.768, 24.507], [-4.129, 9.164, 24.607], [2.092, 9.184, 24.62], [0.5, 11.536, 24.914], [-5.726, 11.564, 24.914], [-4.609, 6.956, 25.033], [1.612, 6.97, 24.975]]}}], "notes_on_the_results": {"notes": ["the search could add or remove atoms at the chemical potentials given, as if from a reservoir, and the interface energy includes what that gained; had the two crystals been their only source, with pure elements left over or the alloy's proportions shifted, the same cells would give 1.26 J/m², or less if those elements reacted in turn", "along (001) this ordered alloy is a stack of pure planes, and the search tried only three of each face's four endings, so which parent compound's layer meets the contact, and a surplus of up to a plane, may come from that limit or from only a slight preference"]}, "run_times": ["structure search with the learned potential PET-MAD, 5 runs (94 to 202 atoms): 407 to 1,228 s each on 16 vCPUs (AMD EPYC).", "r²SCAN relaxation in our DFT code, 4 runs (94 to 202 atoms): 95 to 408 s each on 16 vCPUs (AMD EPYC).", "r²SCAN single point in our DFT code (94 atoms): 498 s on 16 vCPUs (Intel Xeon).", "r²SCAN single point in our DFT code (94 atoms): 173 s on 16 vCPUs (Intel Xeon).", "r²SCAN single point in our DFT code, 2 runs (196 to 202 atoms): 124 to 162 s each on 60 vCPUs (Intel Xeon)."]}